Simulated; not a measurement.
{"property": "capture of carriers at a defect's level", "host": "α-quartz SiO₂", "formula": "SiO2", "space_group": "P3_221", "defect": "F on a site of O next to Ge on a site of Si", "symbol": "F_O–Ge_Si", "level": "(+1/0)", "method": "Every value is calculated by DFT, and not measured, in our plane-wave PAW DFT code. Each is under its method's name: the screened hybrid HSE06; DD-r²SCAN, which is r²SCAN with a share of 1/ε∞ = 0.417 of unscreened exact exchange; the middle-range hybrid HISS; or plain r²SCAN, whose gap is too narrow. The cell has 144 sites, on r²SCAN's lattice, with one mean-value k-point and smooth cutoffs centred on 510 eV (HSE06 and HISS) and 570 eV (DD-r²SCAN and r²SCAN). Each charge's start came from a search of many sites, shapes and spins in r²SCAN and HSE06, on an earlier build. HSE06 relaxed those starts. To find two states that a downhill path joins, one charge's structure is then given the other charge and relaxed. Each method relaxed both states at those spins, and followed each along the line through the minima, with closed shells kept unpolarised. Lower electronic states were searched for at both minima's structures, and not at the other points. The points take a looser SCF tolerance than the default, which moved a test's energy by under 0.2 meV. Where the carrier leaves its orbital on the defect, the difference of the two curves is extended as a straight line. Levels have Kumagai and Oba's correction (Phys. Rev. B 89, 195205), and count from that method's own band edges. The ions beyond the cell are added, as a second vibration that a point charge displaces, to the relaxation energies, Huang–Rhys factors, light, barriers and cross-sections. Cross-sections follow Alkauskas, Yan and Van de Walle (Phys. Rev. B 90, 075202), on each method's anharmonic curves. All take HSE06's electron–phonon coupling with the bands within 26 meV of the edge, uncorrected for the cell's charge, and a point charge's Sommerfeld factor at HSE06's harmonic mean mass. That analysis is by our own code. There is no spin–orbit coupling, dispersion term, vibrational entropy or narrowing of the gap by vibrations.", "lab_check": {"result": "This kind missed most of the marks that were set before it was compared with measurements. Only its levels passed. The figures are HSE06's, mostly for Si, Ge and GaN, and no gate oxide or silicon nitride was checked.", "levels": "Passed in HSE06 and DD-r²SCAN, and missed in the other two. 55 of 57 were found, and missed by 0.13 eV on average (10% of the gap), and by up to 0.67. DD-r²SCAN's missed by 0.13, HISS's by 0.18 and r²SCAN's by 0.28. Differences within a host missed by 0.14 eV, which is 90% of their mean size, though those over 0.2 eV had the right sign in 93% of pairs. The only three in oxides (Ga₂O₃ and ZnO) were all about 0.4 eV too shallow (34 to 71% of their depth). HSE06's gaps of GaN and AlN are 8% too narrow, and the other hybrids' 5 to 16% too wide. Oxides' gaps may be further off.", "relaxation_energies": "Missed. 20 were too large by 0.17 eV on average (53% of the measured mean), as an offset and not a factor, and the other hybrids' were larger still. In GaN about 0.07 eV of that comes from how the measured ones are defined. Changes within a host were good to 28%, and those over 0.1 eV had the right sign in 96% of pairs. Ten phonon energies were 37% too low, largely as they leave out the ions beyond the cell.", "light": "Missed. All 16 energies were too low, by 0.45 eV on average (17%; DD-r²SCAN's missed by 12% and HISS's by 11%) and by up to 1.3 in ZnO, though changes over 0.2 eV within a host all had the right sign. Ten widths in GaN were within 11% on average, but their order was unreliable.", "cross_sections": "Missed badly. 30 of 44 got a value. The 16 that release under three times their relaxation energy were off by a median factor of 10, and by up to 10⁵. The other 14 were off by a median factor of about 6,000, and by up to 10¹⁰ or more, nearly all too low, as were all 7 at attractive centres.", "barriers": "Missed. The cross-sections' own had a value for only 11, which missed by 0.02 eV on average, or as much as their size. Of the 16 classical barriers on the curves, 8 were under 0.1 eV, and the rest were 0.12 to 2.3 eV. So a high barrier or a small cross-section here doesn't show that the real capture is slow."}, "known_error": "A random sample, of 69 levels of 25 defects, was repeated in HSE06 in a cell about twice as large, at one k-point. In gaps over 2 eV the levels moved by 0.3% of the gap on average, the relaxation energies by 1.5% of their mean and the barriers by 5% of theirs. In narrower gaps those were 1.3%, 7% and 27%, the last mostly in a few cases. Cross-sections typically moved under twofold, but at worst by over 10⁵ (in Ge). By the later, fuller set of those repeats, about one in nine distances between the minima, and one in seven Huang–Rhys factors, moved by 10% or more. Searching 26 crossings in all coordinates changed their barriers by about 20% of their mean, and lowered 5 by over 0.1 eV. In a small cell, VASP's HSE06 repeated 172 sums of the two relaxation energies to 0.3% of their mean in the wider gaps, and to 0.5% in the narrower. In one more it ended in another electronic state, and was 55% higher. A barrier that rests on an extended curve is rough. Searching 61 defects again, with three times the random moves, found a lower state at 7 of their 183 stable charges (4%).", "definitions": "Q is the mass-weighted distance along the straight line from the higher charge's minimum (x = 0) to the lower's (x = 1). A charge's relaxation energy is its energy at the other's structure above its own minimum. Its phonon energy is from the cell's curvature along Q about that minimum, and its Huang–Rhys factor counts the phonons in its relaxation. A barrier on the curves is the least classical energy at which the two states meet, with the carrier at its band's edge. Tunnelling or a crossing off the line can make a real activation energy far lower, and a repulsive centre's field adds to it. Marcus's is (released − λ)²/4λ, for the mean relaxation energy λ, where the two are within twofold. A capture is inverted if it releases more than the final charge's relaxation energy. Light's energies are vertical ones, between the level and that band's edge. They're given where they lie in the gap and both charges keep the carrier on the defect, and don't show that it glows. A width is at half height, for a Gaussian. It takes one vibration along the line for all those in the cell, and so is narrower than they would give wherever soft and stiff ones both take part. A cross-section is for direct capture by many phonons alone, into one final structure, and is the coefficient over √(3kT/m), with the density-of-states mass. It leaves out capture through excited or hydrogen-like states, other vibrations, Auger capture and light, so a real one can be far larger. The carrier is taken to be in its band, though many oxides trap holes by themselves. A host's atom between the sites, with an empty site beside it, has sometimes just swung aside by about 1 Å, with its bonds whole. A small v is a vacancy.", "notes_with_values_in_HSE06_unless_they_name_another_method": ["Some of these results are doubtful; see the notes after them."], "band_gap_eV": {"HSE06": 7.82, "DD-r²SCAN": 10.58, "HISS": 8.97, "r²SCAN": 6.61}, "level_above_valence_band_eV": {"HSE06": 4.07, "DD-r²SCAN": 5.71, "HISS": 4.83, "r²SCAN": 3.09}, "distance_between_the_minima_u½Å": {"HSE06": 8.48, "DD-r²SCAN": 9.73, "HISS": 9.41, "r²SCAN": 8.18}, "longest_move_of_an_atom_Å": {"HSE06": 0.64, "DD-r²SCAN": 0.68, "HISS": 0.67, "r²SCAN": 0.62}, "part_of_each_relaxation_energy_from_ions_beyond_the_cell_eV": 0.33, "states": [{"charge": 1, "net_spin_μB": 0, "structure_in_HSE06": "One F lies on a 2-fold site of O, with 1 Si at 1.58 Å. One Ge lies between the sites, with 4 O at 1.68 to 2.00 Å. A 4-fold site of Si is empty, 1.67 Å from the F and 1.28 Å from the Ge. Those two atoms are 2.94 Å apart.", "relaxation_energy_eV": {"HSE06": 2.25, "DD-r²SCAN": 2.53, "HISS": 2.49, "r²SCAN": 2.1}, "phonon_energy_meV": {"HSE06": 23, "DD-r²SCAN": 24, "HISS": 23, "r²SCAN": 22}, "Huang_Rhys_factor": {"HSE06": 86.0, "DD-r²SCAN": 94.0, "HISS": 95.0, "r²SCAN": 82.0}}, {"charge": 0, "net_spin_μB": 1, "structure_in_HSE06": "One F lies 0.31 Å from a 2-fold site of O, with 1 Si at 1.57 Å. One Ge lies between the sites, with 3 O at 1.75 to 1.77 Å. A 4-fold site of Si is empty, 1.86 Å from the F and 1.06 Å from the Ge. Those two atoms are 2.92 Å apart.", "relaxation_energy_eV": {"HSE06": 2.84, "DD-r²SCAN": 3.47, "HISS": 3.29, "r²SCAN": 2.72}, "phonon_energy_meV": {"HSE06": 18, "DD-r²SCAN": 17, "HISS": 17, "r²SCAN": 18}, "Huang_Rhys_factor": {"HSE06": 150.0, "DD-r²SCAN": 190.0, "HISS": 180.0, "r²SCAN": 140.0}}], "electron_capture": {"reaction": "F_O–Ge_Si(+1) + e⁻ → F_O–Ge_Si(0)", "centre": "attractive", "energy_released_eV": {"HSE06": 3.75, "DD-r²SCAN": 4.87, "HISS": 4.15, "r²SCAN": 3.52}, "barrier_rests_on_an_extended_curve_in": "HSE06, DD-r²SCAN, HISS and r²SCAN", "barrier_on_the_curves_eV": {"DD-r²SCAN": "0.2 to 0.4, by where the extension begins", "r²SCAN": 0.07}, "Marcus's_barrier_eV": {"HSE06": 0.14, "DD-r²SCAN": 0.29, "HISS": 0.14, "r²SCAN": 0.13}, "emitted_light_eV": {"HSE06": 0.91, "DD-r²SCAN": 1.4, "HISS": 0.86, "r²SCAN": 0.79}, "its_width_at_0_K_eV": {"HSE06": 0.6, "DD-r²SCAN": 0.62, "HISS": 0.61}, "absorbed_light_that_frees_the_carrier_eV": {"HSE06": 6.0, "DD-r²SCAN": 7.4, "HISS": 6.64, "r²SCAN": 5.61}, "doubts_on_the_cross_section": "A value over 8.7e-14 cm² passes what s-wave scattering allows at 300 K, so it only shows that the capture is very fast.", "direct_multiphonon_cross_section_at_300_K_cm²": {"HSE06": 2e-14, "HISS": 4.5e-14, "r²SCAN": 1.1e-13}, "its_range_among_the_hybrids_in_decades": 0.4, "in_HSE06": {"coupling_eV_per_u½Å": 0.02, "coupling_taken_at": "F_O–Ge_Si(0)", "Sommerfeld_factor_at_300_K": 25.0, "coefficient_at_300_K_cm³_per_s": 3.3e-07, "cross_section_cm²": {"150 K": 2e-14, "450 K": 2.3e-14}, "its_activation_energy_near_300_K_eV": 0.01}}, "hole_capture": {"reaction": "F_O–Ge_Si(0) + h⁺ → F_O–Ge_Si(+1)", "centre": "neutral", "energy_released_eV": {"HSE06": 4.07, "DD-r²SCAN": 5.71, "HISS": 4.83, "r²SCAN": 3.09}, "barrier_on_the_curves_eV": {"DD-r²SCAN": "not found, as the level stops moving"}, "Marcus's_barrier_eV": {"HSE06": 0.23, "DD-r²SCAN": 0.61, "HISS": 0.32, "r²SCAN": 0.05}, "emitted_light_eV": {"HSE06": 1.82, "DD-r²SCAN": 3.18, "HISS": 2.34, "r²SCAN": 1.0}, "its_width_at_0_K_eV": {"HSE06": 0.55, "DD-r²SCAN": 0.55, "HISS": 0.55, "r²SCAN": 0.55}, "absorbed_light_that_frees_the_carrier_eV": {"HSE06": 6.91, "DD-r²SCAN": 9.18, "HISS": 8.12, "r²SCAN": 5.81}, "doubts_on_the_cross_section": "With the coupling at F_O–Ge_Si(0) instead, HSE06 gives 9.9e-23 cm².", "direct_multiphonon_cross_section_at_300_K_cm²": {"HSE06": 1.3e-21, "HISS": "under 1e-24", "r²SCAN": 1.2e-17}, "in_HSE06": {"coupling_eV_per_u½Å": 0.0028, "coupling_taken_at": "F_O–Ge_Si(+1)", "Sommerfeld_factor_at_300_K": 1.0, "coefficient_at_300_K_cm³_per_s": 7.6e-15, "cross_section_cm²": {"150 K": 4.3e-22, "450 K": 4.4e-21}, "its_activation_energy_near_300_K_eV": 0.06}}, "agreement_between_methods": {"the_level_lies": {"in the gap's upper half": "HSE06, DD-r²SCAN and HISS", "in the gap's lower half": "r²SCAN"}, "the_lower_barrier_on_the_curves_is": {"the electron's": "HSE06, HISS and r²SCAN"}, "the_electron's_capture_is": {"inverted": "HSE06, DD-r²SCAN, HISS and r²SCAN"}, "the_hole's_capture_is": {"inverted": "HSE06, DD-r²SCAN, HISS and r²SCAN"}, "range_of_λ_among_the_hybrids_as_percent_of_its_mean": 16}, "atoms_in_HSE06": {"orbital_that_takes_the_carrier": "By Löwdin's projections at x = 0.5 and one k-point, which can make like atoms differ, it has 54% on Ge1 (mostly s), 10% on O2 (mostly p), 9% on O4 (mostly p), 8% on O3 (mostly p) and 8% on O1 (mostly p), and 1% on the half of the atoms that is furthest from the defect.", "bonds_and_near_distances_that_change_most_Å_from_+1_to_0": ["O4–Ge1 1.998 → 2.795", "Si2–O4 1.745 → 1.614", "O4–Si3 1.749 → 1.620", "O2–Ge1 1.693 → 1.764", "O3–Ge1 1.709 → 1.774", "O1–Ge1 1.682 → 1.747"], "columns": "atom | place at x = 0, in Å from the defect's middle | move to x = 1, in Å | moments at x = 0 and 1, in μB | Bader charges likewise", "nearest_atoms": ["F1 | -0.99 0.40 -1.11 | -0.09 0.36 -0.02 | 0.00 0.00 | -0.87 -0.87", "Ge1 | 0.93 -0.40 0.97 | -0.19 -0.15 -0.23 | 0.00 0.52 | 2.60 1.96", "Si1 | -2.43 0.21 -1.72 | -0.04 0.13 0.02 | 0.00 0.00 | 3.36 3.36", "O1 | 1.80 -0.39 -0.46 | -0.43 -0.06 -0.41 | 0.00 0.10 | -1.47 -1.48", "O2 | -0.23 -1.63 0.98 | -0.53 0.15 -0.33 | 0.00 0.11 | -1.44 -1.47", "O3 | 0.29 1.08 1.53 | -0.07 -0.04 -0.20 | 0.00 0.10 | -1.44 -1.47", "O4 | 2.37 -0.75 2.32 | 0.35 -0.10 0.38 | 0.00 0.06 | -1.59 -1.68", "Si2 | 3.52 -1.97 1.84 | 0.09 -0.03 0.15 | 0.00 0.02 | 3.33 3.35", "Si3 | 2.48 0.30 3.71 | 0.11 0.01 0.10 | 0.00 0.01 | 3.33 3.35"]}, "curves_in_HSE06": {"columns": "x | Q in u½Å | the cell's energy in eV above its own minimum, of F_O–Ge_Si(+1) | of F_O–Ge_Si(0). Brackets mark a point that the curve leaves out, as one charge's electrons are changing their state there or before it, and a dash one that wasn't obtained.", "points": ["-0.55 | -4.70 | 2.670 | –", "-0.44 | -3.76 | 1.458 | (4.760)", "-0.32 | -2.71 | 0.645 | (3.889)", "-0.21 | -1.75 | 0.233 | (3.346)", "0.00 | 0.00 | 0.000 | 2.507", "0.17 | 1.41 | 0.100 | 1.792", "0.33 | 2.83 | 0.340 | 1.148", "0.50 | 4.24 | 0.662 | 0.642", "0.67 | 5.65 | 1.036 | 0.285", "0.83 | 7.06 | 1.452 | 0.072", "1.00 | 8.48 | 1.915 | 0.000", "1.23 | 10.46 | 2.671 | 0.147", "1.47 | 12.45 | 3.611 | 0.618", "1.69 | 14.36 | 4.754 | 1.422", "1.92 | 16.27 | 6.200 | 2.624"]}, "host_crystal": {"primitive_cell_Å": ["4.9192 0.0000 0.0000", "-2.4596 4.2602 0.0000", "0.0000 0.0000 5.4160"], "supercell_matrix": [[-2, 1, 0], [-2, -3, 0], [2, 1, 2]], "nearest_image_Å": 13, "means_over_directions_in_r²SCAN": {"optical_permittivity": 2.4, "static_permittivity": 4.5, "mean_longitudinal_optical_phonon_meV": 124}, "masses_of_one_band_and_valley_in_HSE06": {"electron": {"density_of_states": 0.49, "harmonic_mean": 0.49}, "hole": {"density_of_states": 4.2, "harmonic_mean": 3.0}}}, "notes_on_the_results": {"notes_with_values_in_HSE06_unless_they_name_another_method": ["This F_O–Ge_Si(+1) lies 0.07 eV above the lowest that was found at that charge, and so is metastable. The level between the two charges' lowest states is at 4.14 eV from the valence band's edge.", "In F_O–Ge_Si(+1), Ge has left its site.", "In F_O–Ge_Si(0), Ge has left its site.", "In HSE06, DD-r²SCAN, HISS and r²SCAN an atom moves by over 0.6 Å, so one straight vibration describes the change only roughly.", "In DD-r²SCAN the level stops moving along the line before it reaches the valence band. An excited state, which an extended curve may follow, or other motions could still take it there, so this doesn't show that holes are captured slowly.", "In r²SCAN the curves leave out one or more points at or between the minima, from where the energy or slope breaks from their trend, so barriers beyond that are less sure.", "A level that involves a strongly relaxed state can depend on the cell. "]}, "run_times": ["HSE06 relaxation and search for lower electronic states in our DFT code, 4 runs (144 atoms): 17 to 35 s each on one H100.", "HSE06 in our DFT code: both charges' relaxations, the points of both curves, and the searches for lower electronic states (144 atoms): 132 s on one H100.", "HSE06 relaxation of the perfect supercell, and band edges in the primitive cell, in our DFT code (144 atoms): 15 s on one H200.", "HSE06 electron–phonon couplings with the band edges in our DFT code (144 atoms): 127 s on one H100.", "DD-r²SCAN in our DFT code: both charges' relaxations, the points of both curves, and the searches for lower electronic states (144 atoms): 238 s on one H100.", "DD-r²SCAN relaxation of the perfect supercell, and band edges in the primitive cell, in our DFT code (144 atoms): 16 s on one H200.", "HISS in our DFT code: both charges' relaxations, the points of both curves, and the searches for lower electronic states (144 atoms): 203 s on one H100.", "HISS relaxation of the perfect supercell, and band edges in the primitive cell, in our DFT code (144 atoms): 24 s on one H200.", "r²SCAN in our DFT code: both charges' relaxations, the points of both curves, and the searches for lower electronic states (144 atoms): 648 s on 32 vCPUs (AMD EPYC 9755).", "r²SCAN relaxation of the perfect supercell, and band edges in the primitive cell, in our DFT code (144 atoms): 10 s on 32 vCPUs (AMD EPYC)."]}